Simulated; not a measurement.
{"material": "amorphous Sn₃₈Zn₃₄Ga₂₈ oxide", "family": "amorphous oxide semiconductors", "design": {"base": "Sn", "second": "Ga", "second_percent": 28, "third": "Zn", "third_percent": 34, "fourth": null, "fourth_percent": 0}, "nominal_atomic_percent": {"Ga": 11.11, "O": 60.32, "Sn": 15.08, "Zn": 13.49}, "method": "One cell of this glass, which learned potentials quenched from the melt and DFT then relaxed. One cell's values scatter about the glass's. Springs kept the hot anions from pairing. So fast a quench leaves more disorder than a real glass has, and the composition may really crystallise or unmix. VASP then calculated the cells in r²SCAN+rVV10 at one k-point, without spin. A cell counts as relaxed if no force is over 0.15 eV/Å. A learned potential proposes how the ions follow a strain or a field, and directions in which it slides are pinned. That can leave one cell's modulus a fifth too high. The moduli are Voigt's averages, an upper bound. Neighbours are counted within 1.32 times the cation's usual distance to its three nearest anions, and their means are over the cations. The mean bond length averages each kind of bond's median. The formation energy is from the elements' crystals and molecules, whose runs had their own cutoff and k-meshes, with no correction. The electrons' responses are plain r²SCAN's. ε∞ is from our DFT code, by perturbation theory on a 3×3×3 mesh, with the cells as VASP had relaxed them. The ions' part of κ is VASP's, with Born charges from a finite field at one k-point. The spectrum is VASP's, of independent electrons on a 3×3×3 mesh, with the empty bands raised by HSE06's shift. Tauc's line is fitted where α is 30,000 to 200,000 per cm, and no gap is given where it ends well below the cells' lowest transitions. The index is at 633 nm, from our DFT code's ε∞, with that spectrum's dispersion.", "check_against_measurements": {"summary": "Against measurements on dense films and bulk glasses of oxides and oxynitrides, this method's mean error, and its root-mean-square error in a change, were: density 1% low and 5% (45 cases); Young's modulus 18% low and 21% (29 cases); index 1% high and 3% (34 cases); dielectric constant κ 3% low and 37% (76 cases); Tauc gap 13% low and 23% (31 cases, and 1 with no value). Over amorphous materials of all sorts, they were 1% high and 2% for 50 bond lengths, and 1% high and 13% for 53 coordination numbers. No formation energy or thermal conductivity was compared. Those cases had ε∞ from VASP's finite field at one k-point, so the index and κ with our DFT code's ε∞ haven't been compared with measurements.", "properties": {"density": {"bar": "met", "least_change_taken_as_resolved": "12%"}, "Young's modulus": {"bar": "missed, with an error in a change of 21% (23% among films), against a bar of 11% and 64% for predicting no change", "least_change_taken_as_resolved": "26%"}, "refractive index": {"bar": "missed, with an error in a change of 4.1% among films, against a bar of 3.5% and 19% for predicting no change", "least_change_taken_as_resolved": "7%"}, "dielectric constant κ": {"bar": "missed, with an error in a change of 37% (45% among films), against a bar of 15% and 90% for predicting no change", "least_change_taken_as_resolved": "57%"}, "mean bond length": {"bar": "missed, with an error in a change of 2.7% among films, against a bar of 2% and 22% for predicting no change", "least_change_taken_as_resolved": "4%"}, "mean coordination number": {"bar": "missed, with an error in a change of 13% (15% among films), against a bar of 10% and 69% for predicting no change", "least_change_taken_as_resolved": "17%"}}}, "atoms_in_the_cell": {"Ga": 10, "O": 59, "Sn": 15, "Zn": 14}, "density_g_per_cm3": 6.116, "youngs_modulus_gpa": 115.835, "mean_coordination": 5.077, "mean_bond_length_angstrom": 2.01, "formation_energy_ev_per_atom": -1.775, "static_dielectric_constant": 14.347, "refractive_index": 2.092, "bulk_modulus_gpa": 118.799, "shear_modulus_gpa": 43.303, "electronic_dielectric_constant": 4.172, "hse06_gap_between_levels_at_gamma_ev": 2.471, "failures": [], "structure_from_the_learned_potential": {"cubic_cell_side_angstrom": 10.584, "positions_angstrom": {"Ga": [[1.91, 3.455, 10.493], [2.554, 2.766, 2.572], [8.293, 0.214, 1.539], [3.006, 4.367, 5.773], [6.155, 10.152, 3.787], [4.38, 8.819, 7.531], [9.703, 5.296, 0.309], [8.586, 10.232, 6.081], [9.74, 5.458, 3.627], [8.575, 6.45, 7.911]], "O": [[1.817, 3.2, 6.564], [2.208, 7.518, 7.426], [1.804, 8.504, 4.586], [8.88, 3.815, 3.702], [4.116, 8.739, 5.735], [4.128, 4.9, 7.205], [5.752, 4.186, 2.524], [4.217, 1.798, 2.263], [5.595, 9.579, 10.346], [7.218, 9.401, 5.057], [4.47, 7.467, 8.764], [3.456, 3.335, 4.276], [6.425, 0.05, 2.018], [0.79, 9.863, 9.936], [6.252, 3.634, 5.476], [2.672, 4.219, 1.42], [0.888, 2.933, 3.459], [0.724, 1.616, 8.336], [1.684, 1.865, 1.059], [0.006, 3.626, 0.108], [10.32, 5.875, 5.26], [9.865, 0.677, 4.931], [10.188, 7.317, 7.735], [3.165, 2.424, 9.49], [4.467, 2.085, 7.266], [5.679, 6.742, 1.134], [4.914, 0.736, 4.773], [0.64, 8.675, 2.021], [2.444, 5.978, 5.157], [5.416, 6.382, 4.473], [8.605, 9.332, 2.74], [5.971, 9.761, 7.591], [7.36, 7.36, 9.01], [9.805, 8.673, 5.293], [6.554, 4.331, 8.748], [10.155, 0.578, 2.042], [8.495, 10.133, 10.411], [9.826, 3.135, 6.255], [1.56, 4.574, 8.896], [3.314, 9.97, 0.8], [1.991, 7.241, 10.218], [0.03, 5.647, 2.028], [9.221, 4.94, 8.829], [7.974, 4.678, 0.698], [7.634, 1.256, 6.427], [1.785, 0.247, 3.305], [9.578, 7.109, 0.064], [2.062, 0.683, 5.913], [5.821, 2.144, 10.121], [8.809, 9.791, 7.85], [7.123, 1.838, 3.71], [3.278, 6.915, 2.319], [4.202, 5.07, 9.904], [8.917, 2.203, 8.822], [4.543, 9.11, 3.295], [8.284, 2.085, 1.093], [7.607, 6.312, 6.374], [3.248, 10.133, 8.259], [8.273, 6.634, 3.238]], "Sn": [[8.074, 2.792, 5.269], [2.621, 1.377, 7.778], [7.213, 9.343, 9.101], [10.448, 3.466, 8.229], [5.293, 2.693, 3.86], [0.77, 7.341, 6.034], [4.987, 0.677, 0.717], [1.347, 10.47, 1.214], [7.679, 3.153, 9.986], [3.168, 10.168, 4.599], [3.671, 7.283, 4.262], [0.713, 2.098, 5.234], [10.465, 9.699, 3.647], [4.769, 3.46, 8.741], [2.898, 6.145, 8.703]], "Zn": [[5.923, 5.448, 6.144], [0.178, 8.015, 9.441], [9.846, 0.395, 9.082], [6.466, 6.06, 2.818], [5.931, 6.336, 9.796], [7.993, 7.582, 4.96], [5.799, 0.851, 6.659], [1.483, 6.88, 1.603], [9.029, 7.799, 1.705], [2.702, 9.014, 9.696], [10.301, 2.534, 1.782], [4.596, 8.337, 1.382], [4.27, 5.281, 1.423], [7.583, 3.479, 2.283]]}}, "structure_relaxed_by_dft": {"cubic_cell_side_angstrom": 10.56, "positions_angstrom": {"Ga": [[1.907, 3.451, 10.47], [2.537, 2.766, 2.573], [8.259, 0.225, 1.539], [2.996, 4.368, 5.755], [6.174, 10.178, 3.775], [4.35, 8.777, 7.514], [9.671, 5.298, 0.288], [8.571, 10.193, 6.084], [9.729, 5.424, 3.629], [8.573, 6.438, 7.873]], "O": [[1.807, 3.201, 6.555], [2.239, 7.51, 7.401], [1.784, 8.511, 4.57], [8.845, 3.786, 3.69], [4.107, 8.727, 5.71], [4.125, 4.894, 7.187], [5.729, 4.168, 2.521], [4.202, 1.796, 2.256], [5.566, 9.539, 10.333], [7.186, 9.384, 5.067], [4.474, 7.436, 8.764], [3.441, 3.321, 4.272], [6.391, 0.074, 1.987], [0.78, 9.844, 9.92], [6.239, 3.617, 5.455], [2.65, 4.233, 1.426], [0.867, 2.954, 3.455], [0.723, 1.602, 8.313], [1.672, 1.869, 1.054], [10.556, 3.621, 0.092], [10.333, 5.838, 5.26], [9.838, 0.684, 4.926], [10.202, 7.285, 7.711], [3.166, 2.399, 9.477], [4.455, 2.082, 7.237], [5.692, 6.722, 1.133], [4.889, 0.749, 4.77], [0.634, 8.656, 2.028], [2.45, 5.989, 5.135], [5.418, 6.368, 4.468], [8.561, 9.32, 2.755], [5.951, 9.723, 7.589], [7.345, 7.325, 8.974], [9.781, 8.648, 5.292], [6.548, 4.313, 8.698], [10.12, 0.585, 2.045], [8.461, 10.114, 10.389], [9.801, 3.133, 6.242], [1.568, 4.565, 8.867], [3.289, 9.964, 0.801], [1.976, 7.214, 10.196], [0.026, 5.627, 2.012], [9.205, 4.928, 8.801], [7.924, 4.692, 0.672], [7.621, 1.248, 6.45], [1.776, 0.277, 3.296], [9.538, 7.113, 0.056], [2.059, 0.68, 5.895], [5.814, 2.126, 10.076], [8.797, 9.738, 7.85], [7.105, 1.766, 3.726], [3.283, 6.909, 2.304], [4.199, 5.032, 9.893], [8.897, 2.19, 8.8], [4.546, 9.107, 3.272], [8.254, 2.101, 1.098], [7.601, 6.278, 6.339], [3.242, 10.11, 8.25], [8.27, 6.612, 3.233]], "Sn": [[8.053, 2.759, 5.262], [2.617, 1.367, 7.759], [7.188, 9.299, 9.092], [10.431, 3.452, 8.208], [5.279, 2.674, 3.851], [0.791, 7.332, 6.012], [4.95, 0.685, 0.696], [1.331, 10.456, 1.217], [7.661, 3.145, 9.954], [3.167, 10.154, 4.566], [3.687, 7.285, 4.237], [0.713, 2.1, 5.219], [10.432, 9.68, 3.647], [4.76, 3.446, 8.71], [2.901, 6.13, 8.692]], "Zn": [[5.907, 5.432, 6.151], [0.165, 8.012, 9.419], [9.819, 0.39, 9.061], [6.463, 6.049, 2.814], [5.947, 6.275, 9.784], [7.948, 7.571, 4.939], [5.783, 0.825, 6.652], [1.488, 6.848, 1.596], [9.018, 7.782, 1.717], [2.691, 8.988, 9.686], [10.264, 2.547, 1.785], [4.621, 8.332, 1.36], [4.265, 5.273, 1.423], [7.557, 3.502, 2.262]]}}, "run_times": ["r²SCAN response to a field in our DFT code, 4 runs (96 to 103 atoms): 25 to 30 s each on one H100."]}